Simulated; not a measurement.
{"formula": "La6Ir3As", "space_group": "P2_1/m", "property": "electric field gradients and quadrupole couplings", "method": {"name": "r²SCAN", "program": "dft", "known_error": "These runs use's own PAW data, which differ from the ground state's."}, "notes": ["The gradients are for atoms at rest. Vzz is the tensor's principal value of largest size. A coupling is the size of eQVzz/h, for the isotope's tabulated quadrupole moment Q (Stone, IAEA, INDC(NDS)-0833, 2021). A site's number counts its element's sites in the structure's order.", "Spin–orbit coupling is left out, which can move the gradients at and beside Ir. In our tests it moved some heavy elements' by next to nothing, and Bi's in Bi₂Se₃ by over half."], "caution": "Some of these results are doubtful; see the notes after them.", "values": {"sites": {"La1": {"Vzz_1e21_V_per_m2": -3.12, "asymmetry": 0.24, "isotope": "139La", "quadrupole_coupling_size_MHz": 15.5, "highest_NQR_line_MHz": 3.31}, "La2": {"Vzz_1e21_V_per_m2": 4.22, "asymmetry": 0.46, "isotope": "139La", "quadrupole_coupling_size_MHz": 21.0, "highest_NQR_line_MHz": 4.4}, "La3": {"Vzz_1e21_V_per_m2": 11.5, "asymmetry": 0.02, "isotope": "139La", "quadrupole_coupling_size_MHz": 57.2, "highest_NQR_line_MHz": 12.3}, "La4": {"Vzz_1e21_V_per_m2": 13.1, "asymmetry": 0.13, "isotope": "139La", "quadrupole_coupling_size_MHz": 65.5, "highest_NQR_line_MHz": 14.0}, "La5": {"Vzz_1e21_V_per_m2": -5.68, "asymmetry": 0.74, "isotope": "139La", "quadrupole_coupling_size_MHz": 28.3, "highest_NQR_line_MHz": 5.71}, "La6": {"Vzz_1e21_V_per_m2": 12.4, "asymmetry": 0.0, "isotope": "139La", "quadrupole_coupling_size_MHz": 61.8, "highest_NQR_line_MHz": 13.2}, "Ir1": {"Vzz_1e21_V_per_m2": -15.6, "asymmetry": 0.23, "Vzz_axis": "at 58° to its shortest bond (to La)", "isotope": "191Ir", "quadrupole_coupling_size_MHz": 307, "highest_NQR_line_MHz": 155}, "Ir2": {"Vzz_1e21_V_per_m2": 16.2, "asymmetry": 0.66, "Vzz_axis": "along b", "isotope": "191Ir", "quadrupole_coupling_size_MHz": 319, "highest_NQR_line_MHz": 171}, "Ir3": {"Vzz_1e21_V_per_m2": -23.8, "asymmetry": 0.13, "Vzz_axis": "at 85° to its shortest bond (to La)", "isotope": "191Ir", "quadrupole_coupling_size_MHz": 469, "highest_NQR_line_MHz": 235}, "As": {"Vzz_1e21_V_per_m2": 3.53, "asymmetry": 0.32, "isotope": "75As", "quadrupole_coupling_size_MHz": 26.5, "highest_NQR_line_MHz": 13.5}}}, "structure": {"cell": {"a": 11.993, "b": 4.262, "c": 12.157, "beta": 108.14}, "sites": [["La", "2e", 0.0408, 0.25, 0.3972], ["La", "2e", 0.1036, 0.25, 0.9416], ["La", "2e", 0.3749, 0.25, 0.544], ["La", "2e", 0.5794, 0.25, 0.9069], ["La", "2e", 0.7156, 0.25, 0.2368], ["La", "2e", 0.7762, 0.25, 0.7367], ["Ir", "2e", 0.0527, 0.25, 0.1671], ["Ir", "2e", 0.3442, 0.25, 0.9172], ["Ir", "2e", 0.8072, 0.25, 0.5016], ["As", "2e", 0.4461, 0.25, 0.3113]], "relaxed_in": "r²SCAN", "starting_structure": "a calculated one from the Alexandria database"}, "ground_state": {"method": "r²SCAN", "program": "dft", "energy_above_hull_meV_per_atom": 26, "magnetic_order": "none"}, "notes_on_the_results": {"notes": ["By Löwdin's projections in the DFT code, Ir1's d orbitals hold 8.16 electrons, and dxy + dx²−y² − (dxz + dyz)/2 − dz² is −0.03, with z along the axis of Vzz; Ir2's d orbitals hold 8.11 electrons, and dxy + dx²−y² − (dxz + dyz)/2 − dz² is +0.02, with z along the axis of Vzz; Ir3's d orbitals hold 8.12 electrons, and dxy + dx²−y² − (dxz + dyz)/2 − dz² is −0.01, with z along the axis of Vzz. These counts move charge from anions to cations, so they compare only between sites with like neighbours, and to about 0.03 electron. A positive imbalance makes Vzz more positive, but uneven p orbitals, which aren't counted, often outweigh it.", "The gradient at Ir1, Ir2 and Ir3 is less sure than the known error says.", "At La1, La2, La3, La4, La5, La6 and As, a coarser mesh of k-points may change the gradient by up to a quarter, or by 0.04 × 10²¹ V/m² where it is small."]}, "run_times": {"this_property": ["r²SCAN single point with electric field gradients (20 atoms, 360 k-points): 2.5 min on 16 vCPUs (Intel Xeon).", "r²SCAN single point with electric field gradients on a coarser k-mesh as a check (20 atoms, 144 k-points): 1.9 min on 4 vCPUs (Intel Xeon).", "r²SCAN single point (20 atoms, 144 k-points): 1.9 min on 16 vCPUs (Intel Xeon).", "Together these used 78 vCPU-minutes."]}}